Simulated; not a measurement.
{"series": "Atoms on a site of Sn, in monolayer SnSe₂", "what_changes": "what is put in", "about": "These values are gathered from the members' own records, and the series may have further members that aren't given here. A pair of members is compared in the methods that have both. The methods disagree on it if two put it in opposite orders, each by more than any stated margin, and it's otherwise too close to tell if one is within that margin. Signs are counted likewise. A percentage is null where the mean size is within the margin. Agreement between methods doesn't show that they're right.", "quantities": [{"quantity": "the neutral defect's formation energy, with every element from its own phase, in eV", "methods_and_checks": ["Plane-wave DFT, of single defects or pairs in free-standing monolayers, in cells of 72 to 252 sites at Γ, with no spin–orbit coupling. Each charge's lowest shape and spin was searched for, and charged cells are corrected to a lone defect. HSE06, r²SCAN+rVV10 and rev-vdW-DF2 are relaxed on their own lattices. The screened hybrid, whose exact exchange follows the sheet's screening, is a single point on HSE06's structure. X_Y is X on a site of Y, v a vacancy, ad an adatom and i an interstitial. The levels missed their lab check, by about 15% of the gap against 12 that were measured on substrates, and ordered those no better than chance. HSE06's type of doping was right in 24 of 26 cases. No formation energy was checked against a measurement."], "members": [{"member": "v_Sn", "note": "At the charge 0 the same atoms were 0.6 eV lower as another defect, in HSE06, which isn't counted. The defect bends or strains the whole cell, so its energies depend on the cell's size, and a substrate would change them.", "HSE06": 3.35, "r²SCAN+rVV10": 3.6, "rev-vdW-DF2": 3.05}, {"member": "Be_Sn", "note": "In rev-vdW-DF2 a carrier spreads over the cell, unlike in HSE06. At the charge 0, r²SCAN+rVV10 has another shape or spin than HSE06, and rev-vdW-DF2 starts from that.", "HSE06": 0.8, "r²SCAN+rVV10": 1.06, "rev-vdW-DF2": 0.23}, {"member": "B_Sn", "note": "The defect overlaps its images, so this value depends on the cell's size. In r²SCAN+rVV10 it moves by +0.24 eV from Γ to the zone's boundary. In r²SCAN+rVV10 a carrier spreads over the cell, unlike in HSE06.", "HSE06": 2.2, "r²SCAN+rVV10": 2.35}, {"member": "C_Sn", "HSE06": 4.98, "r²SCAN+rVV10": 5.06, "rev-vdW-DF2": 4.52}, {"member": "Na_Sn", "note": "At the charge 0, r²SCAN+rVV10 has another shape or spin than HSE06, and rev-vdW-DF2 starts from that.", "HSE06": 1.46, "r²SCAN+rVV10": 1.6, "rev-vdW-DF2": 1.25}, {"member": "Mg_Sn", "HSE06": -0.45, "r²SCAN+rVV10": -0.26, "rev-vdW-DF2": -0.44}, {"member": "Al_Sn", "note": "In r²SCAN+rVV10 and rev-vdW-DF2 a carrier spreads over the cell, unlike in HSE06.", "HSE06": -0.12, "r²SCAN+rVV10": -0.18, "rev-vdW-DF2": -0.36}, {"member": "Si_Sn", "HSE06": 0.35, "r²SCAN+rVV10": 0.44, "rev-vdW-DF2": 0.32}, {"member": "P_Sn", "HSE06": 2.07, "r²SCAN+rVV10": 2.0, "rev-vdW-DF2": 1.64}, {"member": "Ti_Sn", "HSE06": -2.12, "r²SCAN+rVV10": -1.99, "rev-vdW-DF2": -1.83}, {"member": "V_Sn", "note": "Its reservoir is a metal that HSE06 suits poorly.", "HSE06": -0.96, "r²SCAN+rVV10": -0.55, "rev-vdW-DF2": -0.44}, {"member": "Cr_Sn", "note": "Its reservoir is a metal that HSE06 suits poorly. In rev-vdW-DF2 a carrier spreads over the cell, unlike in HSE06.", "HSE06": -0.13, "r²SCAN+rVV10": -0.12, "rev-vdW-DF2": 0.19}, {"member": "Cu_Sn", "note": "A carrier spreads over the cell, so this value depends on the cell's size. In r²SCAN+rVV10 it moves by +0.08 eV from Γ to the zone's boundary. At the charge 0, r²SCAN+rVV10 has another shape or spin than HSE06, and rev-vdW-DF2 starts from that.", "HSE06": 1.97, "r²SCAN+rVV10": 2.2, "rev-vdW-DF2": 1.9}, {"member": "Zn_Sn", "HSE06": 0.96, "r²SCAN+rVV10": 1.23, "rev-vdW-DF2": 0.86}, {"member": "Ga_Sn", "note": "In rev-vdW-DF2 a carrier spreads over the cell, unlike in HSE06. At the charge 0, r²SCAN+rVV10 has another shape or spin than HSE06, and rev-vdW-DF2 starts from that.", "HSE06": 0.85, "r²SCAN+rVV10": 0.88, "rev-vdW-DF2": 0.7}, {"member": "Ge_Sn", "HSE06": 0.9, "r²SCAN+rVV10": 0.96, "rev-vdW-DF2": 0.77}, {"member": "As_Sn", "HSE06": 1.67, "r²SCAN+rVV10": 1.66, "rev-vdW-DF2": 1.35}, {"member": "Se_Sn", "HSE06": 2.1, "r²SCAN+rVV10": 1.95, "rev-vdW-DF2": 1.47}, {"member": "Nb_Sn", "HSE06": -1.05, "r²SCAN+rVV10": -0.91, "rev-vdW-DF2": -0.98}, {"member": "Mo_Sn", "HSE06": 0.22, "r²SCAN+rVV10": 0.36, "rev-vdW-DF2": 0.26}, {"member": "Ag_Sn", "HSE06": 2.5, "r²SCAN+rVV10": 2.26, "rev-vdW-DF2": 1.91}, {"member": "Cd_Sn", "HSE06": 1.18, "r²SCAN+rVV10": 1.42, "rev-vdW-DF2": 1.21}, {"member": "In_Sn", "note": "In rev-vdW-DF2 a carrier spreads over the cell, unlike in HSE06.", "HSE06": 0.64, "r²SCAN+rVV10": 0.44, "rev-vdW-DF2": 0.47}, {"member": "Sb_Sn", "HSE06": 0.93, "r²SCAN+rVV10": 0.92, "rev-vdW-DF2": 0.71}, {"member": "Ta_Sn", "note": "The defect overlaps its images, so this value depends on the cell's size. In r²SCAN+rVV10 it moves by +0.13 eV from Γ to the zone's boundary.", "HSE06": -1.03, "r²SCAN+rVV10": -0.87, "rev-vdW-DF2": -1.02}, {"member": "W_Sn", "HSE06": 0.66, "r²SCAN+rVV10": 0.8, "rev-vdW-DF2": 0.45}, {"member": "Re_Sn", "note": "Its reservoir is a metal that HSE06 suits poorly.", "HSE06": 0.59, "r²SCAN+rVV10": 0.95, "rev-vdW-DF2": 0.98}, {"member": "Pb_Sn", "HSE06": 1.15, "r²SCAN+rVV10": 1.08, "rev-vdW-DF2": 1.04}, {"member": "Bi_Sn", "HSE06": 1.16, "r²SCAN+rVV10": 1.1, "rev-vdW-DF2": 0.88}], "agreement": {"margin": 0.1, "all methods": {"on_each_member's_sign": {"agree": 28, "disagree": 1}, "on_each_pair's_order": {"agree": 356, "disagree": 12, "too_close_to_tell": 38}}, "r²SCAN+rVV10 against HSE06": {"on_each_member's_sign": {"agree": 29, "disagree": 0}, "on_each_pair's_order": {"agree": 369, "disagree": 4, "too_close_to_tell": 33}, "mean_difference": 0.09, "mean_absolute_difference_as_percent_of_the_mean_size": 11.3, "mean_absolute_difference_in_changes_between_members_as_percent_of_their_mean_size": 11.7}, "rev-vdW-DF2 against HSE06": {"on_each_member's_sign": {"agree": 27, "disagree": 1}, "on_each_pair's_order": {"agree": 337, "disagree": 8, "too_close_to_tell": 33}, "mean_difference": -0.126, "mean_absolute_difference_as_percent_of_the_mean_size": 19.0, "mean_absolute_difference_in_changes_between_members_as_percent_of_their_mean_size": 20.6}}}, {"quantity": "the (+1/0) level, in eV above the middle of each method's own gap"}, {"quantity": "the (0/-1) level, in eV above the middle of each method's own gap"}]}